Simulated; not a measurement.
{"formula": "YS", "space_group": "Fm-3m", "property": "the elastic constants, and the bulk, shear and Young's moduli", "method": {"name": "small strains, starting from the crystal as relaxed in r²SCAN", "program": "our DFT code", "run_in": "r²SCAN", "as_run": ["Our DFT code strained the relaxed crystal, in r²SCAN."], "in_general": "The cell is strained slightly along each independent direction, its atoms are relaxed, and the elastic constants are read from the stresses, in the ground state's own method and magnetic order. The moduli are Hill's means for a dense polycrystal at 0 K. They say how a perfect crystal gives at first, and nothing of when it yields or breaks. Our DFT code, VASP or ABINIT gives the forces and stresses, and our own scripts fit the constants to them. Outside our DFT code they also relax the atoms, and they correct VASP's stress for its cutoff."}, "notes": ["Our DFT code strained the relaxed crystal, in r²SCAN."], "caution": "Some of these results are doubtful; see the notes after them.", "values": {"bulk_modulus_in_GPa": 100, "shear_modulus_in_GPa": 48, "Young's_modulus_in_GPa": 125}, "structure": {"cell": {"a": 5.526}, "sites": [["Y", "4a", 0, 0, 0], ["S", "4b", 0.5, 0.5, 0.5]], "relaxed_in": "r²SCAN", "starting_structure": "a measured one from the Crystallography Open Database"}, "notes_on_the_results": {"notes": ["Elastic constants in GPa (atoms relaxed under strains of about 2%): C₁₁ = 243, C₁₂ = 29.0, C₄₄ = 26.5.", "A polycrystal, by Hill's mean: bulk modulus 100 GPa, shear modulus 48.3 GPa, Young's modulus 125 GPa, Poisson's ratio 0.29. The crystal is so anisotropic that the mean is only a rough guide, since Reuss's and Voigt's bounds put the shear modulus between 37.9 and 58.7 GPa."]}, "run_times": {"this_calculation": ["Our DFT code, r²SCAN relaxation in a fixed cell for the elastic constants, 2 runs (2 atoms, 21×21×21 k-mesh, 1 step): 9 s each on 16 vCPUs (Intel Xeon)."]}}